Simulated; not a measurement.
{"formula": "AuGeBi", "space_group": "C2", "property": "relaxed structure and formation energy", "method": {"name": "r²SCAN+rVV10", "program": "our DFT code"}, "notes": ["A learned potential took the relaxation's first steps, and DFT finished it. No distortion of lower symmetry was looked for, except any that an order of spins or orbitals brings, so the crystal may be unstable against one.", "The values with spin–orbit coupling rest on a further run, with no atom moved. All the others leave it out. In our tests on six compounds, our DFT code and VASP differed by 0.01 eV per atom on average in the coupling's effect on the formation energy.", "The hull is built from a list of measured and predicted phases of these elements, in the same method. Most of those were relaxed by a learned potential and then loosely by DFT, which in a few left the potential's cell as it was.", "In our tests the cohesive energies of 22 transition metals missed by 0.4 eV per atom on average, and a compound carries its elements' errors in proportion.", "Without spin–orbit coupling, which lowers free atoms of Tl, Pb, Bi and Po, the cohesive energy is too high.", "The states at the Fermi level are averaged over about 0.1 eV.", "The formation energy is relative to fcc Au, diamond Ge and rhombohedral Bi.", "Our list of phases has no other structure of this formula, so none was compared."], "structure": {"cell": {"a": 7.473, "b": 6.778, "c": 6.787, "beta": 116.32}, "sites": [["Au", "4c", 0.244, 0, 0.2762], ["Ge", "4c", 0.1843, 0.8408, 0.5725], ["Bi", "4c", 0.2246, 0.6224, 0.1031]], "relaxed_in": "r²SCAN+rVV10", "before_relaxation": {"source": "a guess, made by putting other elements into another crystal's structure, and relaxing or resizing it with learned potentials", "space_group": "C2", "cell": {"a": 7.706, "b": 6.799, "c": 6.788, "beta": 114.9}, "sites": [["Au", "4c", 0.2459, 0, 0.2794], ["Ge", "4c", 0.178, 0.8418, 0.5708], ["Bi", "4c", 0.2148, 0.6225, 0.0985]]}}, "values": {"formation_energy_eV_per_atom": 0.084, "energy_above_hull_meV_per_atom": 87, "cohesive_energy_eV_per_atom": 3.39, "band_gap_eV": 0.0, "states_at_fermi_level_per_eV_per_atom": 0.13, "unenhanced_sommerfeld_coefficient_mJ_per_K2_per_mol_of_atoms": 0.31, "density_g_per_cm3": 10.32, "volume_Å3_per_atom": 25.68, "magnetic_order": "none", "formation_energy_with_spin_orbit_eV_per_atom": 0.101, "band_gap_with_spin_orbit_eV": 0.0, "states_at_fermi_level_with_spin_orbit_per_eV_per_atom": 0.14, "dimensions_of_bonding": 3, "is_polar": true, "nearest_neighbours_Å": {"Ge–Ge": 2.48, "Au–Ge": 2.49, "Ge–Bi": 2.76}, "neighbours": {"Au": "2 Ge at 2.49 Å (99° apart) and 2 Bi at 2.79 and 2.81 Å", "Ge": "1 Ge at 2.48 Å, 2 Au at 2.49 Å and 1 Bi at 2.76 Å", "Bi": "1 Ge at 2.76 Å, 2 Au at 2.79 and 2.81 Å and 1 Bi at 3.01 Å"}, "shortest_distances_of_other_pairs_Å": {"Au–Au": 3.68}, "lowest_mixture_of_other_formulas": [{"formula": "AuBi", "space_group": "P6_3/mmc", "share_of_atoms": 0.667, "formation_energy_eV_per_atom": -0.004, "structure_is_from": "Alexandria"}, {"formula": "Ge", "share_of_atoms": 0.333}], "energy_above_that_mixture_meV_per_atom": 87}, "notes_on_the_results": {"notes": ["The relaxed crystal is itself among the listed phases, one built by analogy with a form of AuGeAs.", "No lower state came from starting with parallel spins.", "It has no gap, as the valence and conduction bands overlap, by at least 0.68 eV.", "With spin–orbit coupling it has no gap, as the valence and conduction bands overlap by at least 0.68 eV. Without it there is none, as they overlap by at least 0.68 eV. The two overlaps come from different k-points, so a change in them needn't all be the coupling's."], "on_the_method": {"known_error": "On compounds with a large volume per atom in our tests, it missed measured formation enthalpies by 0.06 eV per atom and volumes by 1.7% on average. Its competing phases and elements may have used any of our builds. Put on one zero, their energies agreed within 0.13 meV per atom in nine of ten, but about one magnetic run in fifty ended in another state."}}, "run_times": {"relaxation_and_ground_state": ["The learned potential PET-MAD, first guess at the structure, which DFT may not use (6 atoms): 11 s on 4 vCPUs (AMD EPYC).", "Our DFT code, r²SCAN+rVV10 single point, 2 runs (6 atoms): 16 s (243 k-points, light settings) and 17 s (60 k-points, spin-polarised) on 4 vCPUs (Intel Xeon).", "Our DFT code, r²SCAN+rVV10 single point, 3 runs (6 atoms): from 8 s (243 k-points, spin-polarised, light settings) to 15 s (576 k-points) on 16 vCPUs (Intel Xeon), summing to 35 s.", "Our DFT code, r²SCAN+rVV10 relaxation (6 atoms, 240 k-points, 7 steps): 18 s on 16 vCPUs (Intel Xeon).", "Our DFT code, r²SCAN+rVV10 single point with band energies, 2 runs (6 atoms, 288 k-points): 19 s (bands at 447 k-points) and 40 s (bands at 1,484 k-points) on 16 vCPUs.", "Our DFT code, r²SCAN+rVV10 single point with band energies, 2 runs (6 atoms, 288 k-points): 29 s (bands at 30 k-points) and 32 s (bands at 50 k-points) on 4 vCPUs (Intel Xeon).", "Our DFT code, r²SCAN+rVV10 single point with density of states (6 atoms, 144 k-points, 1,152-point k-mesh for the density of states): 7 s on 16 vCPUs (AMD EPYC).", "Our DFT code, r²SCAN+rVV10+SOC single point with density of states (6 atoms, 144 k-points, 1,152-point k-mesh for the density of states): 91 s on 16 vCPUs (Intel Xeon).", "Our DFT code, r²SCAN+rVV10+SOC single point with band energies (6 atoms, 144 k-points, bands at 12 k-points): 27 s on 16 vCPUs (Intel Xeon).", "Together these used 70 vCPU-minutes."]}}